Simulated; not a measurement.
{"formula": "TaCuAu4", "space_group": "P4/mmm", "property": "orbital make-up of the electronic states", "method": {"name": "r²SCAN, with Löwdin's projections of the states", "program": "our DFT code", "known_error": "In our tests on 61 crystals, our DFT code and VASP agreed within 0.05 eV on a centre and 1 point on a share nine times in ten, but another choice of orbitals often changes a share by 10 to 60% of itself, and typically moves a centre by 0.1 eV, or by 0.3 for an early metal's d and 0.7 for a metal's p."}, "notes": ["Our DFT code projects the states on free atoms' orbitals, made orthogonal by Löwdin's method, and our own script averages over energy, so counts and shares are approximate.", "A shell's centre is the mean energy of the middle 80% of its filled states, over all its element's atoms, and its marks are the means around their 10% and 90% points. Its count includes its share of the bonds, so a formally empty shell has one too.", "Energies are from the Fermi level, and states are counted down to −12 eV, or −17 for Ta 5d. A shell may have gaps between its marks, so its centre is a mean and needn't be a level. Weight in a distant band can pull a mark far out, and the centre too.", "Densities of states are of both spins, and are converged to about 5%, except beside narrow peaks and in dips. Those at the Fermi level are averaged over about 0.1 eV, so beside a steep edge they take in its tail.", "The rest of the states lies in shells that aren't named, such as most elements' outer s, or in no orbital, as between the atoms. Most metals' empty p shells aren't projected on, so their neighbours' counts and shares take in part of that weight.", "These states are calculated without spin–orbit coupling, which would split Au 5d and Ta 5d."], "values": {"filled_shells": {"Ta 5d": {"electrons_per_atom": 4.1, "centre_eV": -2.69, "lower_mark_eV": -6.5, "upper_mark_eV": -0.4}, "Cu 3d": {"electrons_per_atom": 9.8, "centre_eV": -2.49, "lower_mark_eV": -4.6, "upper_mark_eV": -1.7}, "Au 5d": {"electrons_per_atom": 9.7, "centre_eV": -4.85, "lower_mark_eV": -6.7, "upper_mark_eV": -2.6}}, "states_at_the_fermi_level_per_eV_per_atom": 0.45, "mean_states_per_eV_per_atom_in_ranges_from_the_fermi_level": {"−1.5 to 0 eV": 0.46, "−0.3 to 0 eV": 0.44, "0 to 0.3 eV": 0.42, "0 to 1.5 eV": 0.39}, "shares_at_the_fermi_level_percent": {"Ta 5d": 40, "Au 5d": 17, "Cu 3d": 4, "the rest": 39}, "states_at_the_fermi_level_per_eV_per_atom_of_its_element": {"Ta 5d": 1.09, "Cu 3d": 0.11, "Au 5d": 0.11}}, "structure": {"cell": {"a": 2.926, "c": 11.553}, "sites": [["Ta", "1a", 0, 0, 0], ["Cu", "1d", 0.5, 0.5, 0.5], ["Au", "2g", 0, 0, 0.3542], ["Au", "2h", 0.5, 0.5, 0.1703]], "relaxed_in": "r²SCAN", "starting_structure": "a calculated one from the Alexandria database"}, "ground_state": {"method": "r²SCAN", "program": "our DFT code", "energy_above_hull_meV_per_atom": 2, "magnetic_order": "none"}, "notes_on_the_results": {"notes": ["Within 1.5 eV of the Fermi level the density of states, per eV and atom and averaged over about 0.1 eV, is highest (0.56) at the lower end of that range. Within 1.5 eV of the Fermi level it is lowest (0.34) at +1.20 eV."]}, "run_times": {"this_property": ["Our DFT code, r²SCAN single point with density of states (6 atoms, 432 k-points, 2,904-point k-mesh for the density of states): 42 s on 4 vCPUs (AMD EPYC)."]}}